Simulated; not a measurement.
{"reaction": "Ga(iPr)3 + HF → Ga(iPr)2F + C3H8", "what": "Exchange of iPr in triisopropylgallium with HF, in the gas", "ligands": {"iPr": "isopropyl"}, "about": "Each species is calculated as one uncharged molecule in vacuum, in its lowest form found, whatever its form in a real solid, liquid or vapour. Molecules are chosen to fill series, and some have never been made.", "series": ["Exchange of X in GaX3 with HF, in the gas", "Exchange of iPr in Ga(iPr)3 with a co-reactant, in the gas"], "method": {"program": "The DFT code, in Gaussian basis sets, with all electrons and scalar relativity (X2C).", "structures": "Shapes, conformers and spins were searched with the learned potential OrbMol-v2. The lowest few of each spin were then relaxed in PBE0-D3(BJ), which also gave the harmonic vibrations. That used x2c-TZVPPall on C and H, and the energies' basis on other atoms.", "energies": "Single points on those structures, each with a search for lower electronic states, in x2c-TZVPPall (quadruple zeta from K on) with added diffuse functions, and with no counterpoise correction. Open shells are unrestricted, and so is a singlet where that lowers it. Each species has the spin that is lowest in ωB97M-V, which is the main method. ωB97M(2) is a double hybrid.", "CCSD(T)": "On restricted Hartree–Fock orbitals, in x2c-TZVPPall, plus MP2's change on going to x2c-QZVPPall with added diffuse functions. Hf to Hg instead have cc-pwCVTZ-PP and cc-pwCVQZ-PP, with core potentials. The valence is correlated, with any shells just under it, and the rest is frozen. It isn't extrapolated to a complete basis.", "thermal_terms": "An ideal gas at 1 bar, of rigid rotors with PBE0-D3(BJ)'s unscaled harmonic vibrations. The entropy of modes under about 100 cm⁻¹ is damped by Grimme's formula. Only one conformer counts, so entropies and free energies of floppy molecules are rough. All the methods share these terms, and the spin–orbit shift.", "charges_and_bond_orders": "Intrinsic charges and spin populations come from the DFT code's own form of intrinsic atomic orbitals, and bond orders are Wiberg–Mayer indices in similar orbitals.", "spin_orbit_coupling": "Only degenerate radicals' first-order lowering is counted, from their PBE0 orbitals, or for a free atom from the DFT code's built-in PBE atom."}, "check_against_measurements": "On 30 measured exchange enthalpies (nearly all the mean, per ligand, of replacing all of a centre's halides, methyls or hydrides with HF or water), ωB97M-V is off by a mean of 5 kJ/mol (11%), and passes the marks that were set beforehand. Its changes between like molecules are 19% off, and 58 of the 58 clear ones have the right sign. The other methods' mean errors are PBE0-D3(BJ) 15% on 32, r²SCAN-D4 10% on 32, ωB97M(2) 9.7%, CCSD(T) 7.6%. Cases that the two ωB97M functionals were probably fitted to don't count for those.", "check_of_the_search": "Of 139 random reactions that were searched again, with 2.5 times the effort and other random starts, 0 of 263 species and 2 of 32 saddles came out over 4 kJ/mol lower. The largest fall in a barrier was 41 kJ/mol (13%). The reaction enthalpies moved by a mean of 0.1 kJ/mol (0.04%). That leaves out 1 whose repeat hadn't ended.", "products_less_reactants": {"enthalpy_at_298_K_kJ_per_mol": {"ωB97M-V": -133.8, "PBE0-D3(BJ)": -130.3, "r²SCAN-D4": -143.4, "ωB97M(2)": -135.3, "CCSD(T)": -127.5}, "agreement": "The 5 values agree on its sign. They span 16 kJ/mol, or 12% of ωB97M-V's.", "its_parts_kJ_per_mol": {"ωB97M-V electronic energy": -139.3, "spin–orbit shift": 0.0, "PBE0-D3(BJ) zero-point energy": 10.0, "heating to 298 K": -4.5}, "PBE0-D3(BJ)_entropy_at_298_K_J_per_mol_K": 33, "ωB97M-V_Gibbs_energy_at_1_bar_kJ_per_mol": {"298 K": -144, "500 K": -151, "700 K": -158}, "D3(BJ)_dispersion's_part_of_PBE0's_value_kJ_per_mol": 14.8}, "barrier": {"path": "One step, in the reactant's spin, in which one molecule of the co-reactant binds to the centre, and passes a hydrogen to the leaving ligand's donor atom. No other mechanism was searched, and one may be faster. Any complex of the two reactants isn't calculated here. Where a Lewis acid meets a base such as NH3 or H2O, the barrier from their complex can be higher by 100 kJ/mol or more.", "search": "It's the lowest found in 32 tries with the learned potential OrbMol-v2, refined in PBE0-D3(BJ). Only the potential's own saddle, which lies close by, was followed downhill to both sides.", "check_against_measurements": "This kind of step is unchecked, as the check had no such case. A check on 9 measured activation energies (of β-hydride elimination from alkyls of B, Al and Ga, and of the decay of SiH4, Si2H6 and GeH4) missed its marks, as only 5 gave a saddle in PBE0. With ωB97M-V added for such saddles, 9 of the same cases give one, and ωB97M-V is off by a mean of 10 kJ/mol (6.3%), and most on Si2H6, whose saddle lies under its products. Its changes between like molecules are 83% off, and too few are clear for a verdict.", "from_the_separate_reactants_to_the_saddle_without_tunnelling": {"enthalpy_at_298_K_kJ_per_mol": {"ωB97M-V": 8.9, "PBE0-D3(BJ)": 3.8, "r²SCAN-D4": -10.0, "ωB97M(2)": 12.5, "CCSD(T)": 17.3}, "agreement": "The 5 values disagree on its sign. They span 27 kJ/mol, or 305% of ωB97M-V's.", "its_parts_kJ_per_mol": {"ωB97M-V electronic energy": 13.1, "spin–orbit shift": 0.0, "PBE0-D3(BJ) zero-point energy": 1.0, "heating to 298 K": -5.2}, "PBE0-D3(BJ)_entropy_at_298_K_J_per_mol_K": -140, "ωB97M-V_Gibbs_energy_at_1_bar_kJ_per_mol": {"298 K": 51, "500 K": 79, "700 K": 108}, "D3(BJ)_dispersion's_part_of_PBE0's_value_kJ_per_mol": -6.3}, "saddle_in_PBE0-D3(BJ)": {"imaginary_wavenumber_cm⁻¹": 694, "breaking": [{"bond": "F–H", "length_Å": 1.094, "order": 0.44}, {"bond": "Ga–C", "length_Å": 2.155, "order": 0.51}], "forming": [{"bond": "C–H", "length_Å": 1.508, "order": 0.29}, {"bond": "Ga–F", "length_Å": 2.16, "order": 0.24}], "moving_hydrogen's_intrinsic_charge_e": 0.39, "centre's_intrinsic_charge_e": 0.89, "atoms_Å": "Ga 0.000 0.000 0.000; C -0.646 -0.313 3.135; C -1.101 -0.677 1.725; C -1.933 -1.957 1.687; H -0.118 0.643 3.156; H 0.035 -1.068 3.538; H -1.494 -0.241 3.823; H -1.773 0.136 1.396; H -1.345 -2.820 2.008; H -2.800 -1.889 2.351; H -2.298 -2.172 0.681; C -2.137 0.026 -1.940; C -0.816 -0.681 -1.658; C 0.132 -0.581 -2.847; H -2.854 -0.088 -1.123; H -1.994 1.098 -2.106; H -2.611 -0.373 -2.845; H -1.021 -1.740 -1.467; H 0.379 0.459 -3.077; H 1.071 -1.111 -2.671; H -0.322 -1.009 -3.747; C 1.329 2.450 -0.841; C 1.050 1.619 0.407; C 2.339 1.286 1.150; H 0.414 2.729 -1.371; H 1.856 3.376 -0.586; H 1.962 1.907 -1.548; H 0.412 2.210 1.077; H 3.004 0.672 0.538; H 2.157 0.735 2.073; H 2.885 2.201 1.407; F 1.104 -1.675 0.801; H 0.180 -1.335 1.277"}}, "rates": {"method": "Transition-state theory for this one path, with no tunnelling or recrossing, for a free precursor molecule in 100 Pa of the co-reactant. It's capped where the step or its reverse would outrun the collisions of hard spheres 5 Å across. Where the two bind by over about 90 kJ/mol, most of the precursor can be held as their complex, and reacts more slowly than this. It's the forward rate alone, in the high-pressure limit, so a small molecule at a reactor's pressure can be far slower, and a surface far faster. The rates aren't checked against measurements, and an error of 10 kJ/mol changes one 8-fold at 300 °C. The methods share their entropies, whose error can be tenfold too, and isn't in the spread.", "200 °C": {"log10_of_the_rate_per_s": {"ωB97M-V": 1.7, "PBE0-D3(BJ)": 2.2, "r²SCAN-D4": 3.8, "ωB97M(2)": 1.3, "CCSD(T)": 0.7}, "spread_across_methods_in_powers_of_ten": 3.0, "in_ωB97M-V": {"set_by": "the saddle", "ΔH_kJ_per_mol": 8, "log10_of_the_prefactor_of_exp(−ΔH/RT)_per_s": 2.5}}, "300 °C": {"log10_of_the_rate_per_s": {"ωB97M-V": 1.9, "PBE0-D3(BJ)": 2.4, "r²SCAN-D4": 3.6, "ωB97M(2)": 1.6, "CCSD(T)": 1.1}, "spread_across_methods_in_powers_of_ten": 2.5, "in_ωB97M-V": {"set_by": "the saddle", "ΔH_kJ_per_mol": 8, "log10_of_the_prefactor_of_exp(−ΔH/RT)_per_s": 2.6}}, "400 °C": {"log10_of_the_rate_per_s": {"ωB97M-V": 2.1, "PBE0-D3(BJ)": 2.5, "r²SCAN-D4": 3.5, "ωB97M(2)": 1.8, "CCSD(T)": 1.4}, "spread_across_methods_in_powers_of_ten": 2.1, "in_ωB97M-V": {"set_by": "the saddle", "ΔH_kJ_per_mol": 8, "log10_of_the_prefactor_of_exp(−ΔH/RT)_per_s": 2.7}}}, "species": [{"species": "Ga(iPr)3", "name": "triisopropylgallium", "formula": "C9H21Ga", "spin": "singlet", "starts_relaxed": {"by the learned potential": 40, "by DFT, until clearly higher": 2}, "in_PBE0-D3(BJ)": {"bonds_to_the_centre": [{"ligand": "iPr", "count": 3, "distances_Å": {"Ga–C": 1.987}, "bond_order": 0.83, "relaxed_force_constant_N_per_m": 206, "ligand's_intrinsic_charge_e": -0.28}], "angles_degrees": {"C–Ga–C": [120]}, "centre's_charge_e": {"intrinsic": 0.83, "Bader": 1.26}, "dipole_moment_D": 0.34, "highest_filled_level_eV": -6.44, "orbital_gap_eV": 5.68, "zero_point_energy_kJ_per_mol": 730.8, "entropy_at_298_K_J_per_mol_K": 516, "strongest_harmonic_infrared_bands_[cm⁻¹,km/mol]": [[541, 77], [1494, 43], [3010, 346], [3073, 228], [3100, 179]], "atoms_Å": "Ga 0.000 0.000 0.000; C -1.049 0.108 2.748; C -1.112 -0.727 1.478; C -0.686 -2.171 1.747; H -1.403 1.130 2.590; H -0.027 0.178 3.131; H -1.661 -0.329 3.547; H -2.147 -0.747 1.118; H 0.353 -2.229 2.086; H -1.299 -2.625 2.535; H -0.776 -2.804 0.861; C 0.890 -1.678 -2.147; C -0.237 -0.690 -1.848; C -1.600 -1.323 -2.090; H 1.880 -1.228 -2.035; H 0.850 -2.549 -1.486; H 0.820 -2.060 -3.173; H -0.120 0.165 -2.524; H -1.775 -2.167 -1.417; H -2.418 -0.616 -1.939; H -1.686 -1.708 -3.114; C 2.016 1.983 -0.820; C 1.499 1.240 0.404; C 2.619 0.448 1.079; H 1.246 2.603 -1.284; H 2.855 2.642 -0.565; H 2.377 1.291 -1.586; H 1.123 1.972 1.129; H 3.025 -0.323 0.417; H 2.285 -0.049 1.994; H 3.457 1.101 1.352"}}, {"species": "HF", "name": "hydrogen fluoride", "formula": "HF", "smiles": "F", "spin": "singlet"}, {"species": "Ga(iPr)2F", "name": "fluorodiisopropylgallium", "formula": "C6H14FGa", "spin": "singlet", "starts_relaxed": {"by the learned potential": 32, "by DFT, until clearly higher": 3}, "in_PBE0-D3(BJ)": {"bonds_to_the_centre": [{"ligand": "iPr", "count": 2, "distances_Å": {"Ga–C": 1.968}, "bond_order": 0.83, "relaxed_force_constant_N_per_m": 217, "ligand's_intrinsic_charge_e": -0.24}, {"ligand": "F", "count": 1, "distances_Å": {"Ga–F": 1.777}, "bond_order": 0.68, "relaxed_force_constant_N_per_m": 340, "ligand's_intrinsic_charge_e": -0.58}], "angles_degrees": {"C–Ga–C": [138], "C–Ga–F": [111]}, "centre's_charge_e": {"intrinsic": 1.06, "Bader": 1.46}, "dipole_moment_D": 2.77, "highest_filled_level_eV": -6.94, "orbital_gap_eV": 6.1, "zero_point_energy_kJ_per_mol": 494.0, "entropy_at_298_K_J_per_mol_K": 454, "strongest_harmonic_infrared_bands_[cm⁻¹,km/mol]": [[564, 41], [626, 103], [3022, 195], [3084, 120], [3109, 53]], "atoms_Å": "Ga 0.000 0.000 0.000; C -1.468 -2.486 0.475; C -1.679 -0.992 0.265; C -2.660 -0.705 -0.867; H -1.033 -2.959 -0.411; H -0.806 -2.700 1.316; H -2.421 -2.990 0.669; H -2.091 -0.565 1.188; H -2.307 -1.115 -1.817; H -2.818 0.365 -1.009; H -3.632 -1.167 -0.662; C 2.609 0.818 0.908; C 1.934 -0.327 0.159; C 2.269 -1.683 0.768; H 2.295 0.853 1.955; H 2.381 1.787 0.462; H 3.697 0.692 0.907; H 2.291 -0.311 -0.878; H 1.833 -2.512 0.207; H 1.910 -1.761 1.798; H 3.353 -1.839 0.797; F -0.319 1.666 -0.530"}}, {"species": "C3H8", "name": "propane", "formula": "C3H8", "smiles": "CCC", "spin": "singlet"}], "run_times": ["search over shapes, conformers and spins, with the learned potential OrbMol-v2, 4 runs (2 to 31 atoms): 10 to 309 s each on 4 vCPUs (AMD EPYC, Intel Xeon).", "PBE0-D3(BJ) relaxations and vibrations, in the DFT code (31 atoms): 220 s on 16 vCPUs (AMD EPYC).", "single points in four functionals, with PBE0's charges and bond orders, in the DFT code, 2 runs (31 to 33 atoms): 136 to 153 s each on 16 vCPUs (AMD EPYC).", "PBE0-D3(BJ) relaxations and vibrations, in the DFT code, 2 runs (2 to 11 atoms): 4 to 12 s each on 4 vCPUs (AMD EPYC).", "single points in four functionals, with PBE0's charges and bond orders, in the DFT code, 2 runs (2 to 11 atoms): 9 to 34 s each on 4 vCPUs (AMD EPYC).", "PBE0-D3(BJ) relaxations and vibrations, in the DFT code (22 atoms): 275 s on 8 vCPUs (AMD EPYC).", "single points in four functionals, with PBE0's charges and bond orders, in the DFT code (22 atoms): 142 s on 8 vCPUs (AMD EPYC).", "CCSD(T) in a triple-zeta basis, and MP2 in a quadruple-zeta one, in the DFT code, 2 runs (31 to 33 atoms): 43 to 63 s each on one H200.", "CCSD(T) in a triple-zeta basis, and MP2 in a quadruple-zeta one, in the DFT code (2 atoms): 3 s on 4 vCPUs (AMD EPYC).", "CCSD(T) in a triple-zeta basis, and MP2 in a quadruple-zeta one, in the DFT code (22 atoms): 394 s on 32 vCPUs (AMD EPYC).", "CCSD(T) in a triple-zeta basis, and MP2 in a quadruple-zeta one, in the DFT code (11 atoms): 12 s on 8 vCPUs (AMD EPYC).", "search for the saddle point, with the learned potential OrbMol-v2 (33 atoms): 1,008 s on 4 vCPUs (AMD EPYC).", "PBE0-D3(BJ) saddle search and vibrations, in the DFT code (33 atoms): 158 s on 16 vCPUs (AMD EPYC)."]}